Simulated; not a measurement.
{"formula": "CaF2", "space_group": "Fm-3m", "property": "a dopant's or impurity's charge states, levels and formation energy", "of": {"defect": "interstitial K"}, "series": ["Guests between the atoms in CaF2 (Fm-3m)", "K between the atoms in different crystals"], "results": {"r²SCAN": {"method": {"name": "r²SCAN supercell at one k-point, searched from several starting structures in PBEsol, corrected for its size, and set against HSE06's band edges, with the energies of the states that are stable or nearly so from a larger supercell of 117 atoms", "program": "VASP 6.6.1 for the supercells and the alignment of the band edges, and our DFT code for the host's permittivities, gap in HSE06 and competing phases, with our own scripts for the search, the relaxations and the size correction", "known_error": "As it's run here, against 10 measured levels of interstitials (all in Si or Ge), this method was 0.08 eV off on average, or 7% of the gap (18% at worst), where guessing mid-gap is 27% off. Any that it didn't find in the gap (2) count as at its edge. That passed our mark. The tests of the method as it's run here weren't blind: the calculation, and our rules for which values count, were refined after results on those cases had been seen, though nothing was fitted to them. Formation energies were checked only for 8 interstitial 3d metals in Si, and were 0.43 eV (16%) from measured ones on average, and mostly too low.", "formation_energies": "They are VASP's, all lowered by 0.06 eV, which is our DFT code's difference from it on single points at a charge of +1, each with its own elements. That is because VASP's PAW files here are lighter."}, "values": {"host_band_gap_in_HSE06_eV": 9.44, "stable_charges": [1, 0], "further_charges_may_be_stable": true, "transition_levels": [{"charges": "+1/0", "above_valence_band_eV": null, "below_conduction_band_eV": null}], "formation_energy_with_fermi_level_at_valence_band_top_eV": {"+1": -4.34, "0": null, "-1": 13.58}, "formation_energy_with_fermi_level_in_mid_gap_eV": 0.38, "growth_for_these_energies": {"favours_the_defect": "most", "chemical_potentials_from_elements_at_0_K_eV": {"K": 0.0}, "in_equilibrium_with": ["elemental K"]}, "unpaired_electrons": {"+1": 0, "0": 1}}, "bader_charges": {"method": "Bader's partition of r²SCAN's density in our DFT code, on VASP's structures and spins, in units of e. They are usually much smaller than formal charges.", "by_the_cell's_charge": {"+1": {"guest": 0.81, "nearest_neighbours": [{"element": "Ca", "count": 6, "mean_charge": 1.69, "in_the_perfect_crystal": 1.69}, {"element": "F", "count": 8, "mean_charge": -0.85, "in_the_perfect_crystal": -0.85}]}}}, "second_code": {"method": "Our DFT code repeated the stable states in r²SCAN as single points on VASP's structures and spins, with its own PAW files and its own energies of the elements. It then searched each for a lower electronic state, with the spin free and the atoms held. The structures, the band edges, any change in a larger supercell and any hydrogen-like estimate are taken from the first calculation, so those aren't checked. For a localised carrier only the closed shell at its structure was repeated, since its energy is taken from that.", "formation_energy_from_the_elements_in_mid_gap": {"VASP_eV": 0.43, "dft_eV": 0.38, "difference_as_percent": -12.9}, "search_by_charge": {"+1": "It found no state more than 0.05 eV lower."}}}, "HSE06": {"method": {"name": "HSE06 supercell at one k-point, with the atoms relaxed from where r²SCAN left them after a search in PBEsol, and corrected for its size, with r²SCAN's changes of energy in a larger supercell of 117 atoms", "program": "Our DFT code, after the semilocal runs in VASP 6.6.1, with our own scripts for the search, the relaxations and the size correction", "known_error": "As it's run here, against 9 measured levels of interstitials (all in Si or Ge), this method was 0.13 eV off on average, or 12% of the gap (28% at worst), where guessing mid-gap is 26% off. Any that it didn't find in the gap (2) count as at its edge. That missed our pass mark, since it lacked over a fifth of the levels. It gave no value for 1 more. The tests of the method as it's run here weren't blind: the calculation, and our rules for which values count, were refined after results on those cases had been seen, though nothing was fitted to them."}, "values": {"host_band_gap_eV": 9.44, "stable_charges": null, "transition_levels": null}}, "DD-RSH-CAM": {"method": {"name": "DD-RSH-CAM supercell at one k-point, with the atoms relaxed from where r²SCAN left them after a search in PBEsol, and corrected for its size, with r²SCAN's changes of energy in a larger supercell of 117 atoms", "program": "Our DFT code, after the semilocal runs in VASP 6.6.1, with our own scripts for the search, the relaxations and the size correction", "known_error": "As it's run here, against 9 measured levels of interstitials (all in Si or Ge), this method was 0.23 eV off on average, or 20% of the gap (54% at worst), and mostly too high, where guessing mid-gap is 26% off. Any that it didn't find in the gap (2) count as at its edge. That missed our pass mark, since it lacked over a fifth of the levels. It gave no value for 1 more. The tests of the method as it's run here weren't blind: the calculation, and our rules for which values count, were refined after results on those cases had been seen, though nothing was fitted to them."}, "values": {"host_band_gap_eV": 13.34, "stable_charges": null, "transition_levels": null}}}, "agreement": "This defect has settled charges or levels only in r²SCAN, so no other functional confirms them.", "formation_energy_from_the_elements_in_mid_gap": {"about": "The guest comes from its element at 0 K, and any atom that it replaces returns to its own, so no compound limits their chemical potentials. The Fermi level is in the middle of HSE06's gap, and each method has its own lowest charge there. The elements have r²SCAN's structures and magnetic orders in each method, but for weak moments and moves worth under 0.05 eV, and any change that r²SCAN found in a larger supercell is added in each. Unless it's noted otherwise, the r²SCAN and rev-vdW-DF2 values are VASP's, shifted by our DFT code's difference from it on single points in r²SCAN. The HSE06 value comes from the same code and supercells as its levels, with no dispersion forces. The rev-vdW-DF2 value comes from single points in VASP on r²SCAN's structures and spins, at each charge within 0.5 eV of the lowest in r²SCAN. HSE06's and rev-vdW-DF2's formation energies haven't been checked against measurements.", "r²SCAN": {"program": "VASP, shifted towards our DFT code", "charge": 1, "energy_eV": 0.38}, "HSE06": {"no_value": "It isn't settled in this method."}, "rev-vdW-DF2": {"program": "VASP, shifted towards our DFT code", "charge": 1, "energy_eV": 0.49}, "agreement": {"on_the_sign": "they agree", "spread_eV": 0.11, "spread_as_percent_of_the_mean_size": 25}}, "explaining_quantities": {"about": "These are for the first supercell, and the charges that came out stable, except those whose energy is only an estimate. Each functional relaxes from the last one's structure, and stops once it's predicted to gain under 8 meV more (16 in r²SCAN, after its first step), so distances may be a few hundredths of an Å off its own minimum, or still the last one's. One k-point can split bonds that should be equal, by as much as 6% for a soft centre in a narrow gap, and so a splitting of that size doesn't show a real distortion. A guest's move off its site may be false too. Orbitals are Kohn–Sham ones at the supercell's one k-point, which misses the band edges, and count from that functional's own valence-band top with no correction for the cell's charge, so they aren't transition levels. The nearest atoms needn't all be bonded.", "host_band_edges_on_r²SCAN's_structure_with_the_mean_potentials_aligned": {"r²SCAN": {"valence_band_top_eV": 0.0, "conduction_band_bottom_eV": 8.04}, "HSE06": {"valence_band_top_eV": -1.04, "conduction_band_bottom_eV": 8.41}}, "host_static_permittivity_in_r²SCAN_principal_values": [7.2, 7.2, 7.2], "r²SCAN": {"moments_and_shares": "within VASP's atomic spheres", "by_charge": {"+1": {"nearest_atoms_Å": {"F": [2.4, 2.4, 2.4, 2.4, 2.4, 2.4, 2.4, 2.4], "Ca": [2.89, 2.89, 2.89, 2.89]}, "largest_move_of_a_host_atom_Å": 0.17, "the_cell's_moment_μB": 0, "highest_filled_orbital": {"eV": -0.22, "percent_on_the_guest": 0}, "lowest_empty_orbital": {"eV": 8.53, "percent_on_the_guest": 7}}, "0": {"is_settled": false, "nearest_atoms_Å": {"F": [2.37, 2.37, 2.38, 2.38, 2.44, 2.44, 2.44, 2.45], "Ca": [2.88, 2.88, 2.89, 2.89]}, "largest_move_of_a_host_atom_Å": 0.42, "percent_of_the_trapped_carrier_on_the_guest": 2}}}, "HSE06": {"moments_and_shares": "Hirshfeld's and Voronoi's, in our DFT code", "by_charge": {"+1": {"is_settled": false, "nearest_atoms_Å": {"F": [2.4, 2.4, 2.4, 2.4, 2.41, 2.4, 2.4, 2.41], "Ca": [2.91, 2.91, 2.91, 2.91]}, "largest_move_of_a_host_atom_Å": 0.2, "the_cell's_moment_μB": 0, "highest_filled_orbital": {"eV": -0.19, "percent_on_the_guest": 0}, "lowest_empty_orbital": {"eV": 9.98, "percent_on_the_guest": 0}}, "-1": {"is_settled": false, "nearest_atoms_Å": {"F": [2.4, 2.42, 2.43, 2.45, 2.45, 2.46, 2.47], "Ca": [2.89, 2.9, 2.91, 2.94, 2.95]}, "largest_move_of_a_host_atom_Å": 2.19, "the_cell's_moment_μB": 0, "highest_filled_orbital": {"eV": 7.64, "percent_on_the_guest": 10}, "lowest_empty_orbital": {"eV": 9.83, "percent_on_the_guest": 1}}}}, "DD-RSH-CAM": {"moments_and_shares": "Hirshfeld's and Voronoi's, in our DFT code", "by_charge": {"+1": {"is_settled": false, "nearest_atoms_Å": {"F": [2.4, 2.4, 2.4, 2.4, 2.4, 2.4, 2.4, 2.4], "Ca": [2.92, 2.92, 2.92, 2.92]}, "largest_move_of_a_host_atom_Å": 0.2, "the_cell's_moment_μB": 0, "highest_filled_orbital": {"eV": -0.2, "percent_on_the_guest": 0}, "lowest_empty_orbital": {"eV": 13.9, "percent_on_the_guest": 0}}, "-1": {"is_settled": false, "nearest_atoms_Å": {"F": [2.39, 2.42, 2.43, 2.45, 2.45, 2.46, 2.47], "Ca": [2.87, 2.95, 2.96, 2.98]}, "largest_move_of_a_host_atom_Å": 2.21, "the_cell's_moment_μB": 0, "highest_filled_orbital": {"eV": 9.47, "percent_on_the_guest": 10}, "lowest_empty_orbital": {"eV": 13.73, "percent_on_the_guest": 1}}}}}, "structure": {"host": {"relaxed_in": "r²SCAN", "relaxed_by": "our DFT code", "cell": {"a": 5.438}, "sites": [["Ca", "4a", 0, 0, 0], ["F", "8c", 0.25, 0.25, 0.25]], "starting_structure": "a measured one from the Crystallography Open Database"}, "defect_in_r²SCAN": {"supercell_vectors_Å": [[-2.719, 5.438, 8.157], [8.157, 5.438, 2.719], [-8.157, 5.438, -2.719]], "the_16_nearest_atoms_from_the_guest_by_charge_Å": {"+1": [["F", -1.39, 1.38, 1.38], ["F", -1.39, -1.39, 1.38], ["F", 1.38, -1.38, 1.39], ["F", 1.38, 1.39, 1.39], ["F", 1.39, 1.38, -1.39], ["F", 1.39, -1.38, -1.39], ["F", -1.39, -1.38, -1.4], ["F", -1.38, 1.38, -1.4], ["Ca", 2.89, 0.0, 0.01], ["Ca", -0.01, 0.0, 2.89], ["Ca", -2.89, 0.0, -0.01], ["Ca", 0.0, -2.89, 0.0], ["Ca", 0.0, 2.89, 0.0], ["Ca", 0.01, 0.0, -2.89], ["F", 1.36, -1.36, 4.1], ["F", 1.36, 1.36, 4.1]], "0, not settled": [["F", -1.25, 1.42, 1.43], ["F", -1.26, -1.42, 1.43], ["F", -1.25, 1.43, -1.44], ["F", -1.25, -1.43, -1.44], ["F", 1.48, 1.37, -1.36], ["F", 1.48, -1.37, -1.36], ["F", 1.49, -1.37, 1.38], ["F", 1.49, 1.37, 1.38], ["Ca", 0.07, -2.88, -0.01], ["Ca", 0.07, 2.88, -0.01], ["Ca", 0.1, 0.0, -2.89], ["Ca", 0.1, 0.0, 2.89], ["Ca", 2.97, 0.0, 0.02], ["Ca", -3.03, 0.0, -0.01], ["F", -3.94, 1.47, 1.46], ["F", -3.95, -1.47, 1.46]]}}}, "notes": {"on all the methods": ["Charges from +1 to −1 were calculated, in a supercell of 60 atoms whose images lie 10.2 Å apart. There, at one mean-value k-point, away from Γ, VASP relaxed 76 defect structures with PBEsol, and then, with r²SCAN, the best at each charge that the defect held. A relaxation stops, often at its first step in the second functional, once it is predicted to gain under 4 meV more in the first or 8 meV in the second (16 after its first step), and that gain is counted. One that runs out of steps may have up to 50 meV left. The size correction (after Kumagai and Oba) uses a static permittivity of 7.2. Of the structures in PBEsol, 64 began from random places, at charges of +1, 0 and −1. An earlier best structure at each such charge was also relaxed further in PBEsol, towards a tolerance of 0.2 meV. Where PBEsol left other forms near the best there, the lowest few were relaxed in r²SCAN too. Last, two in PBEsol began from the best structure of a nearby charge. That stage, with its finds carried to nearby charges, lowered the first supercell's own state by 0.25 eV at −1.", "Only its likeliest places and some random ones were calculated, so a lower one may have been missed.", "A guest that takes a host atom's site, and leaves that atom between the others, can count as this defect too, but the search often misses such forms. The values aren't compared with those of the two as separate defects, which may cost less.", "Only the nearest neighbours are listed, so longer bonds may be left out.", "Every value leaves out spin–orbit coupling, which in r²SCAN hardly changes the host's gap.", "The host was relaxed with its symmetry kept. On a coarser k-mesh that both codes took, VASP's gap with the supercell's PAW files differs from our DFT code's in HSE06 by −0.006 eV (−0.1%), and in DD-RSH-CAM by −0.030 eV (−0.2%).", "DD-RSH-CAM's share of exact exchange comes from the electronic permittivity in r²SCAN, and wasn't made self-consistent. Fitted to the screening in the random-phase approximation on r²SCAN's bands, its inverse range is 1.51 Å⁻¹.", "The search can still miss a lower structure. In 91 settled defects of a random sample, twelve further random starting structures at each charge that they held lowered the least energy at some Fermi level by over 0.1 eV in 11, in r²SCAN's first supercell. The median of those falls was 0.4 eV (17% of the gap), and the largest 1.9 eV. Counting unstable charges too, 27 of 424 states fell by over 0.1 eV. This record's search had one more round than was tested there, and how often that still misses a structure wasn't measured.", "At a charge of −1, the search's last stage replaced its earlier state, for a gain of under 0.5 eV. That earlier state could still be the lower in a larger supercell or a hybrid.", "To scale any error here, 0.1 eV is 1.1% of this crystal's gap in HSE06. The tests and other runs of ours that the methods' notes cite mostly used earlier builds of the programs."], "on r²SCAN": ["Aligned by the mean electrostatic potential, HSE06's valence-band top lies 1.04 eV below r²SCAN's, and its conduction-band bottom 0.37 eV above r²SCAN's, whose gap is 8.04 eV with the supercell's settings. Unless it is said below, a deep level stays put while those edges move, so its depth changes by that edge's shift.", "With r²SCAN, VASP also relaxed the states that are stable or nearly so in a larger supercell, of 117 atoms whose images lie 12.8 Å apart, and corrected them likewise. That changed their energies by −0.13 eV at +1, −0.03 eV at 0 with the electron trapped and −0.01 eV at −1. The results include those changes, while the structures and the relaxation that follows a capture are the first cell's. Any other charge takes the change of the nearest one that was repeated without a trapped carrier. Counting from the valence-band top, the first cell alone gave (+1/0) at 8.33 eV. Not all of that is settled. A still larger cell might move the formation energy by up to as much again, either way.", "It isn't known whether the defect can turn negative.", "At a charge of +1, it has 8 F at 2.40 Å and 6 Ca at 2.89 Å. At a charge of 0 the defect has the localised electron. 40% of its orbital is on one Ca, with 28% in all on four more Ca nearby. The first Ca's 8 bonds to F, of 2.28 to 2.47 Å, change by between −0.02 and +0.23 Å. The Ca moves 0.29 Å relative to those neighbours.", "At a charge of −1 it or the atoms near it can rearrange, but the best such structure that was found misses being stable by 0.05 eV where it comes nearest: it has 7 F at 2.39 to 2.47 Å and 3 Ca at 2.89 Å, and one F atom has moved 2.2 Å away from it.", "The following capture's numbers are only for information, and aren't settled, since the energy of one of its two charges isn't. At a charge of 0 the defect can capture a hole from the valence-band top, which frees 8.43 eV. The atoms then move, by 2.7 amu^½ Å in mass-weighted distance, and give 1.61 eV to phonons, so the emission peaks at 6.82 eV. Of that relaxation, 0.46 eV is the correction for the cell's size, mostly for the ions' polarisation beyond it. The motion and its forces are only those within the cell. By the forces that set off that motion, the phonons' mean energy is 44 meV, and so the Huang–Rhys factor is 36. That makes the band 0.63 eV wide at half its height in the cold, and 0.75 eV at 300 K. The two states' parabolas cross 7.2 eV up, which is the classical barrier to capture without light. Any error in HSE06's gap passes into these energies.", "At a charge of 0 the electron is loosely trapped. In our tests such ones came out up to 1.1 eV deeper than in HSE06, so that charge's energy and levels aren't settled.", "These numbers aren't settled, and are only for information. With the Fermi level at the valence-band top, the formation energy came out at 4.09 eV at a charge of 0. A localised carrier's energy is from an orbital of the distorted cell without it, and moves with its band edge from r²SCAN to HSE06. Counted from the valence-band top, the runs put the level (+1/0) at 8.43 eV.", "With the Fermi level less than 4.34 eV above the valence-band top its energy is below zero, so it would form until it had pushed the Fermi level back.", "HSE06 often makes so wide a gap too narrow, by a few tenths of an eV or, in the widest, by over 2 eV, so levels may lie further from one edge or both than is given, and one just inside the true gap may be missed. The edges' error also passes into the formation energies of charged states, and of those with a shallow or localised carrier.", "The chemical potentials rest on energies at 0 K in r²SCAN, by our DFT code, of the elements, the host and any competing phases, each relaxed within its symmetry and searched for lower magnetic states in small cells. Those phases were picked from lists of known and predicted crystals by earlier calculations and learned potentials' estimates, so one may have been missed. Unmeasured cells that seem to be only the host with a little of the guest weren't counted."], "on HSE06": ["Our DFT code then relaxed the perfect cell and four of the defect's structures in HSE06, on the same lattice. The perfect cell's atoms hardly moved. The valence-band top is the perfect cell's highest level, moved by HSE06's step from its k-point to the true top, and the gap of 9.4 eV is HSE06's by our DFT code.", "A charge more negative than 0 would be unusual for this defect, and isn't counted.", "At each structure's end our DFT code searched for a lower electronic state, with the net spin free. The atoms were held in that search, so it can miss a state that is lower only once they have moved. For the states that count it found none more than 0.03 eV lower.", "With r²SCAN, VASP also relaxed the states that are stable or nearly so in a larger supercell, of 117 atoms whose images lie 12.8 Å apart, and corrected them likewise. That changed their energies by −0.13 eV at +1, −0.03 eV at 0 and −0.01 eV at −1. HSE06 wasn't run in that cell, and its energies at those charges are given the same changes. Any other charge takes the change of the nearest one that was repeated without a trapped carrier. Where its own electron is spread and not trapped, that state takes the change of the one without it.", "As the Fermi level rises through the gap, the defect's charge seems to go from +1 to −1. (+1/−1) isn't settled, and came out 9.03 eV above the valence-band top and 0.42 eV below the conduction-band bottom. It takes more than one electron at once, but there the charge 0 lies 0.02 eV higher, so near that a negative U isn't shown.", "Counting from the valence-band top, the study from r²SCAN's energies, in the same gap, has (+1/0) at 8.43 eV. That study's energy at a charge of 0 isn't plain r²SCAN's, whose self-interaction tends to spread a carrier. The trapped electron's energy is taken from its orbital, as calculated in the same structure without that carrier. Not all of that study's levels are settled.", "At a charge of +1, it has 8 F at 2.40 Å and 6 Ca at 2.92 Å. At a charge of −1, it has 7 F at 2.40 to 2.47 Å and 3 Ca at 2.90 Å, and one F atom has moved 2.2 Å away from it.", "The defect's own relaxation in HSE06 gained 0.03 eV at +1, 0.03 eV at 0 and 0.03 eV at −1. With self-interaction taken out, the study in r²SCAN traps an electron 1.01 eV from the conduction-band bottom, at a charge of 0. Methods can differ by half an eV or more on such a carrier, even on one structure.", "The following capture's numbers are only for information, and aren't settled, since one of its two states isn't counted as stable. At a charge of −1 the defect can capture a hole from the valence-band top, which frees 9.01 eV. The atoms then rearrange, by 11.0 amu^½ Å in mass-weighted distance, and give 1.71 eV to phonons, so the emission peaks at 7.30 eV. Of that relaxation, 0.60 eV is the correction for the cell's size, mostly for the ions' polarisation beyond it. The motion and its forces are only those within the cell. An atom moves by 1.5 Å or more, even to the nearest copy of the final structure. Any error in HSE06's gap passes into these energies. So this capture's relaxation probably includes a step from one well to another, which one pair of parabolas doesn't describe, and no phonon energy, Huang–Rhys factor, barrier or width is given. The two charges' structures weren't found in matching places and orientations, and copies that are alike in the crystal can differ in energy in this supercell at its one k-point. So the final state was relaxed again from its copy nearest the initial structure, and ended 0.14 eV higher. The relaxation above is to the state as first found, and is unsure by at least that difference, which is 8% of it. This capture is at the level (0/−1), 9.01 eV above the valence-band top and 0.44 eV below the conduction-band bottom. That isn't among the levels above, since the state at a charge of 0 misses being stable by 0.02 eV where it comes nearest. In that state, with one unpaired electron and 70% of the atoms' spin on six Ca, it has 8 F at 2.41 Å and 4 Ca at 2.90 Å.", "At a charge of −1 the defect has more electrons than its kind usually holds. The extra electrons may be trapped on the host's atoms beside it, and no run shows whether they would be lower if trapped far away.", "No starting structure put a second electron into the first one's distortion, so a state with two may lie lower than any here, which would deepen its level or add one.", "HSE06 often makes so wide a gap too narrow, by a few tenths of an eV or, in the widest, by over 2 eV, so levels may lie further from one edge or both than is given, and one just inside the true gap may be missed.", "At a charge of −1 it has pushed one F so far that it may have taken that atom's site, and left that atom as the interstitial. The two may then cost less apart."], "on DD-RSH-CAM": ["Our DFT code then relaxed the perfect cell and four of the defect's structures in DD-RSH-CAM, on the same lattice. The perfect cell's atoms hardly moved. The valence-band top is the perfect cell's highest level, moved by DD-RSH-CAM's step from its k-point to the true top, and the gap of 13.3 eV is DD-RSH-CAM's by our DFT code. DD-RSH-CAM's share of exact exchange falls from 100% at short range to 46% at long range, which is the inverse of the crystal's electronic permittivity, and is half way between at 0.3 Å.", "A charge more negative than 0 would be unusual for this defect, and isn't counted.", "At each structure's end our DFT code searched for a lower electronic state, with the net spin free. The atoms were held in that search, so it can miss a state that is lower only once they have moved. For the states that count it found none more than 0.03 eV lower.", "With r²SCAN, VASP also relaxed the states that are stable or nearly so in a larger supercell, of 117 atoms whose images lie 12.8 Å apart, and corrected them likewise. That changed their energies by −0.13 eV at +1, −0.03 eV at 0 and −0.01 eV at −1. DD-RSH-CAM wasn't run in that cell, and its energies at those charges are given the same changes. Any other charge takes the change of the nearest one that was repeated without a trapped carrier. Where its own electron is spread and not trapped, that state takes the change of the one without it.", "As the Fermi level rises through the gap, the defect's charge seems to go from +1 to −1. (+1/−1) isn't settled, and came out 11.90 eV above the valence-band top and 1.45 eV below the conduction-band bottom. It takes more than one electron at once (negative U), and there the charge 0 lies 0.13 eV higher.", "Counting from the valence-band top, the study from r²SCAN's energies, in HSE06's gap of 9.4 eV, has (+1/0) at 8.43 eV. That puts (+1/0) 1.01 eV below HSE06's conduction-band bottom. That study's energy at a charge of 0 isn't plain r²SCAN's, whose self-interaction tends to spread a carrier. The trapped electron's energy is taken from its orbital, as calculated in the same structure without that carrier. Not all of that study's levels are settled.", "At a charge of +1, it has 8 F at 2.40 Å and 6 Ca at 2.92 Å. At a charge of −1, it has 7 F at 2.39 to 2.47 Å and 1 Ca at 2.87 Å, and one F atom has moved 2.2 Å away from it.", "The defect's own relaxation in DD-RSH-CAM gained 0.04 eV at +1, 0.05 eV at 0 and 0.10 eV at −1. With self-interaction taken out, the study in r²SCAN traps an electron 1.01 eV from the conduction-band bottom, at a charge of 0. Methods can differ by half an eV or more on such a carrier, even on one structure.", "The following capture's numbers are only for information, and aren't settled, since one of its two states isn't counted as stable. At a charge of −1 the defect can capture a hole from the valence-band top, which frees 11.77 eV. The atoms then rearrange, by 11.5 amu^½ Å in mass-weighted distance, and give 1.68 eV to phonons, so the emission peaks at 10.09 eV. Of that relaxation, 0.62 eV is the correction for the cell's size, mostly for the ions' polarisation beyond it. The motion and its forces are only those within the cell. An atom moves by 1.5 Å or more, even to the nearest copy of the final structure. Any error in DD-RSH-CAM's gap passes into these energies. So this capture's relaxation probably includes a step from one well to another, which one pair of parabolas doesn't describe, and no phonon energy, Huang–Rhys factor, barrier or width is given. The two charges' structures weren't found in matching places and orientations, and copies that are alike in the crystal can differ in energy in this supercell at its one k-point. So the final state was relaxed again from its copy nearest the initial structure, and ended 0.15 eV higher. The relaxation above is to the state as first found, and is unsure by at least that difference, which is 9% of it. This capture is at the level (0/−1), 11.77 eV above the valence-band top and 1.57 eV below the conduction-band bottom. That isn't among the levels above, since the state at a charge of 0 misses being stable by 0.13 eV where it comes nearest. In that state, with one unpaired electron and 70% of the atoms' spin on six Ca, it has 8 F at 2.40 Å and 4 Ca at 2.90 Å.", "At a charge of −1 the defect has more electrons than its kind usually holds. The extra electrons may be trapped on the host's atoms beside it, and no run shows whether they would be lower if trapped far away.", "No starting structure put a second electron into the first one's distortion, so a state with two may lie lower than any here, which would deepen its level or add one.", "In our tests on seven alkali halides, DD-RSH-CAM's gap was within 0.45 eV of the measured one in five, and 0.8 and 1.3 eV too wide in the two fluorides. So this gap may be too wide, and levels may lie nearer one edge or both than is given.", "At a charge of −1 it has pushed one F so far that it may have taken that atom's site, and left that atom as the interstitial. The two may then cost less apart."]}, "run_times": ["HSE06 single point, with a search for lower states, in our DFT code, 2 runs (60 to 61 atoms): 194 to 359 s each on 8 vCPUs (AMD EPYC).", "HSE06 relaxation, with a search for lower states, in our DFT code, 6 runs (60 to 61 atoms): 82 to 1,247 s each on 8 vCPUs (AMD EPYC, Intel Xeon).", "HSE06 band edges of the host in our DFT code (3 atoms): 7 s on 16 vCPUs (AMD EPYC).", "DD-RSH-CAM single point, with a search for lower states, in our DFT code, 2 runs (60 to 61 atoms): 270 to 1,248 s each on 8 vCPUs (AMD EPYC, Intel Xeon).", "DD-RSH-CAM relaxation, with a search for lower states, in our DFT code, 6 runs (60 to 61 atoms): 139 to 4,021 s each on 8 vCPUs (AMD EPYC, Intel Xeon).", "DD-RSH-CAM band edges of the host in our DFT code (3 atoms): 8 s on 16 vCPUs (AMD EPYC).", "HSE06 single point of a reference in our DFT code (1 atoms): 16 s on 8 vCPUs (AMD EPYC).", "r²SCAN single point, with a search for lower states, in our DFT code, 3 runs (60 to 61 atoms): 30 to 111 s each on 8 vCPUs (AMD EPYC, Intel Xeon).", "r²SCAN single point of a reference in our DFT code (1 atoms): 3 s on 8 vCPUs (AMD EPYC)."]}